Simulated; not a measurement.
{"formula": "Ag3Bi4S8", "space_group": "C2/m", "property": "orbital make-up of the electronic states", "method": {"name": "r²SCAN, with Löwdin's projections of the states", "program": "our DFT code", "known_error": "In our tests on 61 crystals, our DFT code and VASP agreed within 0.05 eV on a centre and 1 point on a share nine times in ten, but another choice of orbitals often changes a share by 10 to 60% of itself, and typically moves a centre by 0.1 eV, or by 0.3 for an early metal's d and 0.7 for a metal's p."}, "notes": ["Our DFT code projects the states on free atoms' orbitals, made orthogonal by Löwdin's method, and our own script averages over energy, so counts and shares are approximate.", "A shell's centre is the mean energy of the middle 80% of its filled states, over all its element's atoms, and its marks are the means around their 10% and 90% points. Its count includes its share of the bonds, so a formally empty shell has one too.", "Energies are from the Fermi level, and states are counted down to −12 eV, or −17 for Bi 6s, Bi 6p and S 3p. A shell may have gaps between its marks, so its centre is a mean and needn't be a level. Weight in a distant band can pull a mark far out, and the centre too.", "Densities of states are of both spins, and are converged to about 5%, except beside narrow peaks and in dips. Those at the Fermi level are averaged over about 0.1 eV, so beside a steep edge they take in its tail.", "The rest of the states lies in shells that aren't named, such as most elements' outer s, or in no orbital, as between the atoms. Most metals' empty p shells aren't projected on, so their neighbours' counts and shares take in part of that weight.", "These states are calculated without spin–orbit coupling, which would split Bi 6p."], "structure": {"cell": {"a": 11.002, "b": 11.197, "c": 7.849, "beta": 133.65}, "sites": [["Ag", "2a", 0, 0, 0], ["Ag", "4e", 0.25, 0.25, 0], ["Bi", "2b", 0, 0.5, 0], ["Bi", "2c", 0, 0, 0.5], ["Bi", "4f", 0.25, 0.25, 0.5], ["S", "4g", 0, 0.2477, 0], ["S", "4h", 0, 0.2501, 0.5], ["S", "4i", 0.2409, 0, 0.9935], ["S", "4i", 0.257, 0, 0.5004]], "relaxed_in": "r²SCAN", "starting_structure": "a calculated one from the Alexandria database"}, "values": {"filled_shells": {"Ag 4d": {"electrons_per_atom": 9.8, "centre_eV": -3.36, "lower_mark_eV": -4.4, "upper_mark_eV": -1.9}, "Bi 6s": {"electrons_per_atom": 1.9, "centre_eV": -10.53, "lower_mark_eV": -14.2, "upper_mark_eV": -3.4}, "Bi 6p": {"electrons_per_atom": 2.2, "centre_eV": null, "lower_mark_eV": null, "upper_mark_eV": -1.9}, "S 3p": {"electrons_per_atom": 4.7, "centre_eV": -2.85, "lower_mark_eV": -5.4, "upper_mark_eV": -0.7}}, "states_at_the_fermi_level_per_eV_per_atom": 0.3, "mean_states_per_eV_per_atom_in_ranges_from_the_fermi_level": {"−1.5 to 0 eV": 0.56, "−0.3 to 0 eV": 0.42, "0 to 0.3 eV": 0.21, "0 to 1.5 eV": 0.15}, "shares_at_the_fermi_level_percent": {"S 3p": 67, "Ag 4d": 22, "Bi 6p": 5, "Bi 6s": 3, "the rest": 3}, "states_at_the_fermi_level_per_eV_per_atom_of_its_element": {"Ag 4d": 0.33, "Bi 6s": 0.032, "Bi 6p": 0.054, "S 3p": 0.37}}, "ground_state": {"method": "r²SCAN", "program": "our DFT code", "energy_above_hull_meV_per_atom": 80, "magnetic_order": "none"}, "notes_on_the_results": {"notes": ["Part of Bi 6p lies far down, among the s bands, which pull its lower mark down to −13.0 eV, and can pull its centre too, which comes out at −5.01 eV, so neither is given as a value.", "Within 1.5 eV of the Fermi level the density of states, per eV and atom and averaged over about 0.1 eV, is highest (0.83) at the lower end of that range. Within 1.5 eV of the Fermi level it is lowest (0.032) at +0.45 eV."]}, "run_times": {"this_property": ["Our DFT code, r²SCAN single point with density of states (15 atoms, 6×6×6 k-mesh, 1,200-point k-mesh for the density of states): 3.2 min on 16 vCPUs (Intel Xeon)."]}}